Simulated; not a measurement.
{"formula": "Li8GdO6", "space_group": "R-3", "property": "Mössbauer parameters", "of": {"nucleus": "155Gd"}, "method": {"name": "r²SCAN", "program": "dft", "known_error": "In our tests its isomer shifts missed 17 measured ones by 0.02 mm/s on average, of a range of 0.7."}, "notes": ["The parameters are for atoms at rest. Velocities are for the γ ray of 86.5 keV. The coupling is eQVzz, for the ground level's tabulated quadrupole moment Q of +1270 mb (Stone, IAEA, INDC(NDS)-0833, 2021).", "The isomer shift is against a source in SmPd₃, from the density at the nucleus by a straight line that is fitted to the measured shifts of 17 sites. Thirteen of those sites are in closely related silicides, and none is in an oxide. In our tests on three metals, Vzz was 0.4 to 1.6 times the measured one.", "Spin–orbit coupling is left out, which can move the gradients at and beside Gd. In our tests it moved some heavy elements' by next to nothing, and Bi's in Bi₂Se₃ by over half.", "The gradients are those of the magnetic state, whose order, uneven filling of the orbitals or slight distortion can give a site a gradient or an asymmetry that the structure's symmetry forbids.", "The remaining notes are on the crystal's structure and ground state.", "Without a U, r²SCAN can turn an insulating oxide or halide with moments into a metal.", "r²SCAN can choose the wrong magnetic order in a metal."], "values": {"sites": {"Gd": {"isomer_shift_mm_per_s": 0.16, "quadrupole_coupling_mm_per_s": -4.71, "Vzz_1e21_V_per_m2": -10.7, "asymmetry": 0, "Vzz_axis": "along c"}}}, "structure": {"cell": {"a": 5.567, "c": 16.035}, "sites": [["Li", "6c", 0, 0, 0.3566], ["Li", "18f", 0.0163, 0.3112, 0.2101], ["Gd", "3a", 0, 0, 0], ["O", "18f", 0.0041, 0.3553, 0.753]], "relaxed_in": "r²SCAN", "starting_structure": "a guess, made by putting other elements into another crystal's structure, and relaxing or resizing it with learned potentials"}, "ground_state": {"method": "r²SCAN", "program": "dft", "energy_above_hull_meV_per_atom": 72, "magnetic_order": "ferromagnetic"}, "notes_on_the_results": {"notes": ["No hyperfine field is given, since in our tests at Eu and Gd its contact part was 3 to 8 times the whole measured field.", "The remaining notes are on the crystal's structure and ground state.", "The ground state's Fermi level lies about 0.2 eV below a gap of about 4.5 eV, with 1 hole between them for every 15 atoms."]}, "run_times": {"this_property": ["r²SCAN single point with electric field gradients, 2 runs (15 atoms, spin-polarised): 32 s (675 k-points) and 75 s (1,568 k-points) on 16 vCPUs (Intel Xeon)."]}}